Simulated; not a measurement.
{"formula": "Ag4SiO4", "space_group": "P4_2/n", "property": "point defect", "of": {"defect": "P on Si's site"}, "method": {"name": "HSE06 supercell at one k-point, with the atoms held where r²SCAN left them after a search in PBEsol, and corrected for its size", "program": "VASP 6.6.1, with our DFT code for the band gap and the permittivities, and pydefect 0.10.1 for the correction", "known_error": "Twenty donors' levels were 0.13 eV from measured ones on average, but the eight deeper than 0.1 eV were 0.3 off and the worst 1.2."}, "notes": ["Charges from +1 to −1 were calculated, in a supercell of 72 atoms whose images lie 10.5 Å apart. There, at one mean-value k-point, away from Γ, VASP relaxed eight defect structures with PBEsol, and then, with r²SCAN, the best at each charge that the defect held. A relaxation stops, often at its first step in the second functional, once it is predicted to gain under 4 meV more in the first or 8 meV in the second, and that gain is counted. One that runs out of steps may have up to 50 meV left. The size correction (after Kumagai and Oba) uses a static permittivity of 8.6 to 9.1 by axis.", "Only the nearest neighbours are listed, so longer bonds may be left out.", "A shallow level's depth isn't the hybrid's own, since the model takes its mass and permittivity from the study in r²SCAN.", "The remaining notes are on the crystal's structure and ground state.", "r²SCAN puts Cu's and Ag's filled d levels too high, so such a compound's gap is typically 0.8 to 1.5 eV too narrow, and can close."], "values": {"host_band_gap_eV": 1.85, "stable_charges": [1, 0], "further_charges_may_be_stable": true, "transition_levels": [{"charges": "+1/0", "above_valence_band_eV": 1.71, "below_conduction_band_eV": 0.14, "kind": "shallow donor"}]}, "structure": {"origin_choice": 2, "cell": {"a": 7.415, "c": 4.758}, "sites": [["Ag", "8g", 0.0733, 0.6389, 0.208], ["Si", "2a", 0.25, 0.25, 0.25], ["O", "8g", 0.0794, 0.1871, 0.0549]], "relaxed_in": "r²SCAN", "starting_structure": "a measured one from the Crystallography Open Database"}, "ground_state": {"method": "r²SCAN", "program": "our DFT code", "energy_above_hull_meV_per_atom": 0, "magnetic_order": "none"}, "notes_on_the_results": {"notes": ["VASP then ran HSE06 on three of the defect's structures and on the perfect cell, with the atoms held. Those are the states that were stable in r²SCAN or might become so, and the hybrid hasn't tested any other charge. The valence-band top is the perfect cell's highest level, moved by r²SCAN's step from its k-point to the true top, and the gap of 1.8 eV is HSE06's by our DFT code.", "As the Fermi level rises through the gap, the defect's charge goes from +1 to 0. (+1/0) is shallow: no deeper state of its electron was found, and a hydrogen-like model with a calculated band mass of 0.83 free-electron masses binds it by roughly 0.14 eV. No negative state was found to be stable in the gap (though the crossing (+1/−1) lies only 0.01 eV inside the conduction band).", "Counting from the valence-band top, the study from r²SCAN's energies, in the same gap, has (+1/0) shallow, about 0.14 eV from the conduction-band bottom by a hydrogen-like model.", "At a charge of +1, it has 4 O at 1.55 Å, where Si had 4 O at 1.64 Å.", "At a charge of −1 the extra electrons spread widely from each of the search's usual starting structures that settled in PBEsol, whose conduction band lies too low. So two distorted starting structures were relaxed again at a k-point where that band lies 0.46 eV higher. The lowest structure that kept those electrons localised wasn't the best at that charge back at the usual k-point. A DX centre isn't ruled out."]}, "run_times": {"this_property": ["Our DFT code, r²SCAN single point (18 atoms, 45 k-points): 9 s on 4 vCPUs (AMD EPYC).", "Our DFT code, HSE06 single point with band energies (18 atoms, 54 k-points, bands at 2 k-points): 82 s on 16 vCPUs (AMD EPYC).", "Our DFT code, r²SCAN single point with band energies (18 atoms, 64 k-points, bands at 4 k-points): 10 s on 4 vCPUs (AMD EPYC).", "Our DFT code, r²SCAN DFPT Γ-point phonons, permittivity and Born charges with their ground state (18 atoms, 90 k-points, further k-points of its own for the field's response): 4.6 min on 4 vCPUs (Intel Xeon 6975P-C).", "pydefect, finite-size charge corrections, 10 runs: 2 to 3 s each on 4 vCPUs (AMD EPYC), summing to 24 s.", "Its runs, timed or not, include those on the perfect crystal, and the semilocal search for the defect's structures."]}}